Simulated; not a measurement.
{"formula": "CrNpF6", "space_group": "C2/m", "property": "magnetic ground state among collinear orders", "method": {"name": "r²SCAN+U (U = 1 eV on Cr and 1 eV on Np)", "program": "dft", "known_error": "On oxides and halides with a U in our tests, it told rightly whether a magnet has a net moment or is an antiferromagnet in 158 of 184, missed measured ordered moments by 0.3 μB on average, and gave an order to 10 of 11 that really have none."}, "notes": ["The moments are spins alone, and a site's is that within a sphere whose radius is about 0.4 of its atom's shortest bond.", "The values with spin–orbit coupling rest on a further run, with no atom moved and the spins started along c. All the others leave it out. A small change in an actinide's spin doesn't show that the coupling matters little.", "The moments on neptunium are the spins alone, without the orbital moment, which opposes the spin and is usually as large or larger. The real moments on neptunium, and their order, may be quite different, or they may vanish.", "In our tests on five chlorides and bromides, the gap in r²SCAN with a U was up to 1.5 eV too narrow. We have tested no fluoride, whose gap may be several eV too narrow.", "With spin–orbit coupling a gap in r²SCAN+U is usually too narrow, so it needn't be nearer the real one than the gap without."], "caution": "Some of these results are doubtful; see the notes after them.", "values": {"magnetic_order": "antiferromagnetic", "kind_of_order_is_decided_in_this_method": true, "net_moment_μB_per_formula_unit": 0.0, "site_moments_μB": {"Cr": [2.44, -2.44], "Np": [3.44, -3.44]}, "with_spin_orbit": {"sizes_of_spin_moments_μB": {"Cr": 2.44, "Np": 3.31}}, "without_it_on_the_same_k_points": {"sizes_of_spin_moments_μB": {"Cr": 2.44, "Np": 3.44}}, "list_of_orders": [{"order": "the ground state's order (spins opposed in all of the Cr–Np pairs at 3.91 Å, none at 4.11 Å and all of the Cr–Cr pairs at 5.48 Å)", "energy_meV_per_magnetic_atom": -2.6}, {"order": "parallel spins", "energy_meV_per_magnetic_atom": 0}, {"order": "spins opposed in all of the Cr–Np pairs at 3.91 Å, half at 4.11 Å and half of the Cr–Cr pairs at 5.48 Å", "energy_meV_per_magnetic_atom": 2.6}, {"order": "Cr opposed to Np (spins opposed in all of the Cr–Np pairs at 3.91 Å, all at 4.11 Å and none of the Cr–Cr pairs at 5.48 Å)", "energy_meV_per_magnetic_atom": 8.1}]}, "structure": {"cell": {"a": 10.106, "b": 5.934, "c": 5.702, "beta": 129.72}, "sites": [["Cr", "2a", 0, 0, 0], ["Np", "2d", 0, 0.5, 0.5], ["F", "4i", 0.2314, 0, 0.376], ["F", "8j", 0.0634, 0.2268, 0.8491]], "relaxed_in": "r²SCAN+U (U = 1 eV on Cr and 1 eV on Np)", "starting_structure": "a calculated one from the Alexandria database"}, "ground_state": {"method": "r²SCAN+U", "program": "dft", "energy_above_hull_meV_per_atom": 99}, "notes_on_the_results": {"notes": ["By their coarse meshes of k-points, the list's energies can be several meV off.", "Spins are opposed in all of the Cr–Np pairs at 3.91 Å and in none at 4.11 Å. The spins form alternating (100) layers, 3.9 Å apart. The pairs that F bridges at over 140° are Cr–F–Np at 4.11 Å (153°), all parallel.", "This is the lowest state found from ten collinear starts. The list's distances and energies, per Cr or Np atom, are from rougher runs with fewer k-points, on the structure relaxed from parallel spins. With the full k-points, and relaxed only where that promised a gain, this state lies 2.3 meV per Cr or Np atom below parallel spins. Relaxing this order promised next to no gain, so its structure is the one to which the parallel start relaxed. The list leaves out further states, from +4.4 up.", "The electrons with a U may settle in several states, and this is the lowest that a search found in this cell."]}}